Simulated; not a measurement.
{"material": "Nb(110) on ZrO₂-ended BaZrO₃(001) (cubic perovskite structure)", "family": "metal films on oxides and halides", "design": {"metal": "Nb(110)", "substrate": "BaZrO3(001):ZrO2"}, "interface": "Nb(110) on ZrO₂-ended BaZrO₃(001) (cubic perovskite structure)", "metal_structure": "bcc", "model": "A clean film on a clean face, at 0 K. It is strained to a common cell with at least six of its atoms to a layer, and never to a smaller one or a multiple of that, even where the two lattices match, so it usually meets the face at many different sites. The work of adhesion is the work to part them, or twice the metal's surface energy if that is less. The contact angle follows from it by the Young–Dupré equation.", "method": "r²SCAN+rVV10 with PAW at 450 eV, in the DFT code. The learned potential PET-MAD searched for the face's reconstruction and the film's placing, and DFT relaxed the lowest that it found, with the ceramic's lower half held and the film's outer layers rigid. There is no dipole correction. Each material's crystal and surface energy, and an insulator's band edges, were calculated once beforehand, and aren't among this design's timed runs.", "check_against_measurements": {"summary": "The work of adhesion was compared with published wetting, mostly read at second hand (Harding 1970, Ogino 1973, Li 1992, Gladkikh 2015, and others). Nearly all is of liquid drops, whose works were divided by 0.78, the median ratio of the liquids' measured tensions to the calculated surface energies. On 46 pairs, changes were 0.73 J/m² off, against 0.84 for predicting none, but changes of substrate alone were no better than predicting none, and Fe, Co and Ni on silica came out about 1 J/m² too low. So the least change is supported only for a change of metal. A single contact angle, fitted to all pairs, does better, at 0.60. Pairs that reacted in the laboratory were left out, though some are allowed here, such as Ti on MgO. The angle was not scored, and the height and the barrier are unchecked. Three pairs that were found later, on Y₂O₃ and BaTiO₃, were missed by 0.4 to 0.6 J/m², and leave those figures nearly as they are. Only 16 of the listed crystals were compared, so the rest are unchecked, as are films of Sb, Bi and compounds.", "properties": {"work of adhesion": {"bar": "missed, with an error in a change of 0.73 J/m² where at most 0.45 was allowed, and 73% of signs right where 80% were needed", "least_change_taken_as_resolved": "0.8 J/m²"}}, "failed": {"a work of adhesion's change between two substrates": "an error in a change of 0.68 J/m², against a bar of 0.45 and 0.60 for predicting no change"}}, "warnings": ["A barrier below about 1 eV may be no barrier at all, since r²SCAN's Fermi level stops near its own conduction edge, which lies up to 0.8 eV below HSE06's."], "work_of_adhesion_J_per_m2": 1.7, "work_to_part_J_per_m2": 1.7, "work_to_part_before_sides_relax_J_per_m2": 2.93, "work_to_part_by_PET_MAD_J_per_m2": 1.43, "given_back_as_sides_relax_J_per_m2": {"film": 0.72, "ceramic": 0.51}, "contact_angle_degrees": 108, "metal_surface_energy_J_per_m2": 2.48, "ceramic_surface_energy_mean_of_both_faces_J_per_m2": 1.36, "first_layer_above_highest_ceramic_atom_angstrom": 2.15, "first_layer_to_nearest_ceramic_atom": {"Nb–Ba": {"least_angstrom": 4.42, "mean_angstrom": 4.76, "film_atoms": 9, "film_atoms_near_the_least": 6, "near_means_within_angstrom": 0.35}, "Nb–O": {"least_angstrom": 2.19, "mean_angstrom": 2.39, "film_atoms": 9, "film_atoms_near_the_least": 8, "near_means_within_angstrom": 0.35}, "Nb–Zr": {"least_angstrom": 2.87, "mean_angstrom": 2.99, "film_atoms": 9, "film_atoms_near_the_least": 9, "near_means_within_angstrom": 0.35}}, "in_the_top_angstrom_of_a_cell_of_the_bare_face": "2 O and 1 Zr", "area_angstrom2": 70.3, "film_principal_strains": [0.0389, -0.0205], "angle_as_laid_between_film_shortest_in_plane_bond_and_face_shortest_repeat_degrees": 0.0, "k_mesh": [3, 3, 1], "electron_barrier_with_HSE06_edges_eV": 0.88, "ceramic_HSE06_gap_on_its_mesh_eV": 4.71, "barrier_range_over_the_middle_atoms_eV": 0.55, "barrier_definition": "The bulk's HSE06 conduction edge, lined up on the electrostatic potential at the slab's middle atoms, less the slab's r²SCAN+rVV10 Fermi level. The range is the span of those atoms' line-ups. That span is between single sites of a thin, relaxed slab, and isn't the mean's error. In 173 test designs the innermost atoms alone moved the mean by at most about 0.25 eV.", "bulk_HSE06_and_r2SCAN_edges_seconds_on_16_CPUs": 10, "structure_relaxed_by_PET_MAD": {"cell_angstrom": [[8.387, 0.0, 0.0], [0.0, 8.387, 0.0], [0.0, 0.0, 26.743]], "elements": ["Ba", "Ba", "Ba", "Ba", "O", "O", "O", "O", "Zr", "Zr", "Zr", "Zr", "O", "O", "O", "O", "O", "O", "O", "O", "Ba", "Ba", "Ba", "Ba", "O", "O", "O", "O", "Zr", "Zr", "Zr", "Zr", "O", "O", "O", "O", "O", "O", "O", "O", "Nb", "Nb", "Nb", "Nb", "Nb", "Nb", "Nb", "Nb", "Nb", "Nb", "Nb", "Nb", "Nb", "Nb", "Nb", "Nb", "Nb", "Nb", "Nb", "Nb", "Nb", "Nb", "Nb", "Nb", "Nb", "Nb", "Nb", "Nb", "Nb", "Nb", "Nb", "Nb", "Nb", "Nb", "Nb", "Nb"], "positions_angstrom": [[8.385, 8.383, 5.616], [8.385, 4.19, 5.616], [4.192, 8.383, 5.616], [4.192, 4.19, 5.616], [2.098, 2.1, 5.5], [2.098, 6.294, 5.5], [6.292, 2.1, 5.5], [6.292, 6.294, 5.5], [2.097, 2.097, 7.541], [2.097, 6.29, 7.541], [6.29, 2.097, 7.541], [6.29, 6.29, 7.541], [0.0, 2.097, 7.541], [0.0, 6.29, 7.541], [4.193, 2.097, 7.541], [4.193, 6.29, 7.541], [2.097, 0.0, 7.541], [2.097, 4.193, 7.541], [6.29, 0.0, 7.541], [6.29, 4.193, 7.541], [0.04, 0.013, 9.682], [0.042, 4.195, 9.67], [4.15, 0.003, 9.674], [4.153, 4.185, 9.681], [2.097, 2.094, 9.791], [2.1, 6.288, 9.714], [6.294, 2.095, 9.69], [6.292, 6.288, 9.702], [2.095, 2.102, 11.994], [2.099, 6.29, 11.811], [6.291, 2.101, 11.72], [6.291, 6.292, 11.75], [8.338, 1.606, 11.95], [8.343, 6.727, 11.86], [4.243, 2.584, 11.948], [4.242, 5.853, 11.861], [2.486, -0.027, 11.964], [1.707, 4.223, 11.959], [5.753, 0.02, 11.853], [6.827, 4.174, 11.853], [4.651, 2.91, 14.106], [2.103, 2.098, 14.86], [7.936, 1.283, 14.105], [4.474, 5.75, 14.071], [1.775, 4.6, 14.124], [7.262, 4.088, 13.986], [5.333, 0.103, 13.979], [2.429, 7.984, 14.117], [8.118, 6.831, 14.066], [6.292, 2.094, 16.489], [3.686, 1.065, 16.669], [0.698, 0.169, 16.619], [6.234, 4.91, 16.467], [3.504, 4.018, 16.621], [0.517, 3.118, 16.667], [6.353, 7.664, 16.469], [3.519, 6.722, 16.53], [0.676, 5.849, 16.532], [4.896, 3.022, 18.913], [2.1, 2.09, 18.913], [7.691, 1.159, 18.913], [4.896, 5.818, 18.913], [2.1, 4.886, 18.913], [7.691, 3.954, 18.913], [4.896, 0.227, 18.913], [2.1, 7.682, 18.913], [7.691, 6.75, 18.913], [6.293, 2.091, 21.243], [3.498, 1.159, 21.243], [0.702, 0.227, 21.243], [6.293, 4.886, 21.243], [3.498, 3.954, 21.243], [0.702, 3.022, 21.243], [6.293, 7.682, 21.243], [3.498, 6.75, 21.243], [0.702, 5.818, 21.243]]}, "structure_relaxed_by_DFT": {"cell_angstrom": [[8.387, 0.0, 0.0], [0.0, 8.387, 0.0], [0.0, 0.0, 26.743]], "elements": ["Ba", "Ba", "Ba", "Ba", "O", "O", "O", "O", "Zr", "Zr", "Zr", "Zr", "O", "O", "O", "O", "O", "O", "O", "O", "Ba", "Ba", "Ba", "Ba", "O", "O", "O", "O", "Zr", "Zr", "Zr", "Zr", "O", "O", "O", "O", "O", "O", "O", "O", "Nb", "Nb", "Nb", "Nb", "Nb", "Nb", "Nb", "Nb", "Nb", "Nb", "Nb", "Nb", "Nb", "Nb", "Nb", "Nb", "Nb", "Nb", "Nb", "Nb", "Nb", "Nb", "Nb", "Nb", "Nb", "Nb", "Nb", "Nb", "Nb", "Nb", "Nb", "Nb", "Nb", "Nb", "Nb", "Nb"], "positions_angstrom": [[8.385, 8.383, 5.616], [8.385, 4.19, 5.616], [4.192, 8.383, 5.616], [4.192, 4.19, 5.616], [2.098, 2.1, 5.5], [2.098, 6.294, 5.5], [6.292, 2.1, 5.5], [6.292, 6.294, 5.5], [2.097, 2.097, 7.541], [2.097, 6.29, 7.541], [6.29, 2.097, 7.541], [6.29, 6.29, 7.541], [0.0, 2.097, 7.541], [0.0, 6.29, 7.541], [4.193, 2.097, 7.541], [4.193, 6.29, 7.541], [2.097, 0.0, 7.541], [2.097, 4.193, 7.541], [6.29, 0.0, 7.541], [6.29, 4.193, 7.541], [0.036, 0.027, 9.693], [0.04, 4.182, 9.681], [4.155, 0.01, 9.681], [4.159, 4.165, 9.692], [2.097, 2.097, 9.79], [2.097, 6.291, 9.699], [6.29, 2.097, 9.684], [6.291, 6.29, 9.666], [2.098, 2.097, 11.993], [2.098, 6.289, 11.774], [6.29, 2.095, 11.74], [6.291, 6.288, 11.709], [8.344, 1.621, 11.926], [8.343, 6.7, 11.804], [4.237, 2.572, 11.925], [4.239, 5.878, 11.804], [2.478, -0.039, 11.95], [1.718, 4.232, 11.949], [5.764, 0.014, 11.815], [6.818, 4.178, 11.816], [4.67, 2.987, 14.116], [2.097, 2.096, 14.859], [7.913, 1.204, 14.115], [4.52, 5.82, 14.045], [1.755, 4.62, 14.116], [7.294, 4.101, 13.951], [5.29, 0.089, 13.952], [2.441, 7.96, 14.114], [8.065, 6.758, 14.043], [6.292, 2.095, 16.422], [3.679, 1.061, 16.618], [0.686, 0.156, 16.546], [6.249, 4.912, 16.45], [3.512, 4.034, 16.545], [0.519, 3.129, 16.618], [6.335, 7.664, 16.45], [3.52, 6.724, 16.499], [0.677, 5.852, 16.5], [4.895, 3.026, 18.819], [2.099, 2.094, 18.819], [7.69, 1.162, 18.819], [4.895, 5.822, 18.819], [2.099, 4.89, 18.819], [7.69, 3.958, 18.819], [4.895, 0.23, 18.819], [2.099, 7.685, 18.819], [7.69, 6.753, 18.819], [6.292, 2.094, 21.149], [3.497, 1.162, 21.149], [0.701, 0.23, 21.149], [6.292, 4.89, 21.149], [3.497, 3.958, 21.149], [0.701, 3.026, 21.149], [6.292, 7.685, 21.149], [3.497, 6.753, 21.149], [0.701, 5.822, 21.149]]}, "notes_on_the_results": {"warnings": ["The ceramic's top, from which the height is taken, is at its highest Zr, and 0.28 Å above the bare face's. Of the atoms in its outer 1 Å, 1 of 4 Zr has risen by 0.32 Å and 6 of 8 O have risen by 0.11 to 0.24 Å. The rest have kept their heights within 0.1 Å."]}, "run_times": ["search of a film's placings with PET-MAD (76 atoms): 79 s on 16 vCPUs (AMD EPYC).", "r²SCAN+rVV10 relaxation of a slab, 5 runs (36 to 76 atoms): 48 to 339 s each on 16 vCPUs (AMD EPYC, Intel Xeon).", "r²SCAN+rVV10 levels of a slab (76 atoms): 62 s on 16 vCPUs (Intel Xeon)."]}